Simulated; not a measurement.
{"formula": "YCI", "space_group": "C2/m", "property": "surface energy and work function", "of": {"face": "(0 0 1)", "termination": "I, with Y at 2.09 Å beneath it as cut"}, "method": {"name": "r²SCAN+rVV10 on a slab", "program": "dft", "known_error": "In our r²SCAN tests, work functions were 0.2 eV too low on average and up to 0.7 (37 faces of 16 crystals), and five elements' mean surface energies within 21% of measurement; compounds' are untested."}, "notes": ["The surface stress is rough: in our test on one face of a metal, it went from 0.8 to 1.9 N/m with the mesh and the thickness.", "Layers, chains or molecules can stay where the learned potential left them, with forces under the limit, so the outer atoms' moves are unsure.", "The cut breaks no bond between nearest neighbours.", "The slab is bare and stoichiometric. A learned potential (PET-OMat) chose its cut and starting positions, from which r²SCAN+rVV10 relaxed it. A reconstruction may have been missed, and no other thickness was tried.", "The values leave out spin–orbit coupling."], "structure": {"cell": {"a": 7.242, "b": 3.893, "c": 10.47, "beta": 93.72}, "sites": [["Y", "4i", 0.145, 0, 0.1321], ["C", "4i", 0.4233, 0, 0.031], ["I", "4i", 0.1739, 0, 0.6675]], "relaxed_in": "r²SCAN+rVV10", "starting_structure": "a measured one from the Crystallography Open Database", "slab": {"atoms": 6, "thickness_A": 10.4, "surface_cell": {"a": 3.89, "b": 4.11, "gamma": 118.3}}}, "values": {"surface_energy_J_per_m2": 0.12, "cleavage_energy_meV_per_A2": 15.3, "work_function_eV": 4.42, "tensile_surface_stress_averaged_over_directions_N_per_m": 0.0, "outer_atoms_move_out_from_slab_middle_A": {"I": 0.0}}, "ground_state": {"method": "r²SCAN+rVV10", "program": "dft", "energy_above_hull_meV_per_atom": 0, "magnetic_order": "none"}, "run_times": {"this_property": ["The learned potential PET-OMat, first guess at the structure, which DFT may not use (6 atoms): 11 s on 4 vCPUs (AMD EPYC).", "The learned potential PET-OMat, screening and relaxations of candidate slabs (at most 112 atoms, 15 faces): 4.4 min on 16 vCPUs (AMD EPYC).", "r²SCAN+rVV10 relaxation in a fixed cell (6 atoms, 100 k-points, cell with vacuum, 5 steps): 7 s on 16 vCPUs (AMD EPYC).", "r²SCAN+rVV10 single point (6 atoms, 196 k-points, cell with vacuum): 18 s on 4 vCPUs (AMD EPYC).", "r²SCAN+rVV10 single point (6 atoms, 1,372 k-points): 14 s on 16 vCPUs (AMD EPYC).", "Together these used 78 vCPU-minutes."]}}